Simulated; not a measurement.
{"material": "Sc₃In on O-terminated diamond(111)", "family": "contacts to diamond", "design": {"semiconductor": "diamond", "face": "(111)", "contact": "Sc3In", "termination": "O"}, "name": "Sc₃In on O-terminated diamond(111)", "semiconductor": "diamond", "semiconductor_face": "(111)", "contact": "Sc3In", "contact_structure": "relaxed from COD 2310365", "contact_space_group": "P6_3/mmc", "spin": "none, so any magnetic order is left out", "terminating_element": "O", "segregated_element": null, "method": "Periodic cells of alternating semiconductor and contact, each with two interfaces and its own orientation of the contact, which takes the strain. The learned potential PET-MAD chose each cell's endings and arrangement. Our DFT code then relaxed all but the semiconductor's middle in r²SCAN (PAW, 480 eV). A barrier joins r²SCAN's Fermi level to the bulk's HSE06 band edges through the electrostatic potential in that middle, with spin–orbit coupling in the valence edge. It and the interface energy are means of the cell's two interfaces. The interface energy is against the bulk semiconductor and the strained contact, whose strain energy is the learned potential's, at the chemical potentials given, which are in the middle of any range that is left free, and against the pure element for any added atoms. That with no reservoir has each cell at the potentials that favour it least, of those that the two crystals allow. A relaxation has settled once its forces are under 0.12 eV/Å and the next step promises under 0.03 eV, or once they are under 0.35 eV/Å and two steps have gained under 0.03 eV.", "check_against_measurements": {"summary": "This method failed its comparison with measurements on such contacts. Against published hole barriers of 38 contacts on bare or terminated diamond, it was 0.62 eV off (root mean square), and 0.31 eV too high on average. The difference between two contacts or terminations was 0.66 eV off, which ties with the 0.67 eV of predicting none. Compounds and interface energies are unchecked. That comparison came before terminated faces were made to keep their order, and a rerun of most of those cases was no better. The calculated gap is 5.30 eV, against a measured 5.47 (as quoted by Baumann and Nemanich, Journal of Applied Physics 83, 2072, 1998). So these values are this method's, and aren't known to be a real contact's.", "properties": {}}, "notes": ["with one cell, the barrier is that of the arrangement found, and another search could give a different one", "the interface energy includes the added atoms' binding, against their own gas or crystal, so it can be negative", "every interface is clean and at 0 K; the search lets the outer 3 to 4 Å of each crystal mix, which for a reactive metal can take up most or all of the contact, as that may be only 11 Å thick", "the search is short and can miss the lowest arrangement, and the barriers have no image lowering or band bending", "the k-mesh is shifted to leave out the zone's centre, so states at a band's very edge aren't sampled; a negative barrier means that the Fermi level lies in the band, and its size is rough", "VASP supplied the band edges' small steps from the k-mesh to the true extrema, and the spin–orbit shift", "each face has one terminating atom for each of its outer atoms, and the search favoured arrangements that keep that layer on it under the contact"], "electron_barrier_eV": 4.03, "hole_barrier_eV": 1.26, "hse06_band_gap_eV": 5.3, "interface_energy_J_per_m2": -6.77, "interface_energy_with_no_reservoir_J_per_m2": -6.77, "values_are": "means over the cells", "cells_without_a_result": 0, "barrier_standard_error_eV": 0.52, "barrier_standard_error_is": "from the 0.52 eV by which such a contact's cells usually scatter", "chemical_potentials_against_the_elements_eV": {"C": 0.0, "Sc": -0.24, "In": -0.73}, "cells": [{"contact_face": "(0001)", "contact_strains_percent": [3.5, 3.5], "area_angstrom2": 38.4, "formula": "C140In7O14Sc21", "electron_barrier_eV": 4.03, "hole_barrier_eV": 1.26, "interface_energy_J_per_m2": -6.77, "k_mesh": [6, 6, 1], "largest_force_eV_per_angstrom": 0.264, "relaxation_settled": true, "thickest_mixed_layer_angstrom": 0.0, "contact_atoms": 28, "contact_atoms_over_3.6_angstrom_from_the_semiconductors": 20, "structure_from_the_learned_potential": {"lattice_angstrom": [[-1.259, 6.541, 0.0], [-5.035, -4.361, 0.0], [-1.284, -3.643, 40.053]], "species": ["Sc", "Sc", "Sc", "In", "In", "Sc", "Sc", "Sc", "O", "O", "O", "O", "O", "O", "O", "C", "C", "C", "C", "C", "C", "C", "C", "C", "C", "C", "C", "C", "C", "C", "C", "C", "C", "C", "C", "C", "C", "C", "C", "C", "C", "C", "C", "C", "C", "C", "C", "C", "C", "C", "C", "C", "C", "C", "C", "C", "C", "C", "C", "C", "C", "C", "C", "C", "C", "C", "C", "C", "C", "C", "C", "C", "C", "C", "C", "C", "C", "C", "C", "C", "C", "C", "C", "C", "C", "C", "C", "C", "C", "C", "C", "C", "C", "C", "C", "C", "C", "C", "C", "C", "C", "C", "C", "C", "C", "C", "C", "C", "C", "C", "C", "C", "C", "C", "C", "C", "C", "C", "C", "C", "C", "C", "C", "C", "C", "C", "C", "C", "C", "C", "C", "C", "C", "C", "C", "C", "C", "C", "C", "C", "C", "C", "C", "C", "C", "C", "C", "C", "C", "C", "C", "C", "C", "C", "C", "O", "O", "O", "O", "O", "O", "O", "Sc", "Sc", "Sc", "In", "In", "Sc", "Sc", "Sc", "In", "Sc", "Sc", "Sc", "In", "Sc", "Sc", "Sc", "In", "Sc", "Sc", "Sc"], "cartesian_positions_angstrom": [[-3.831, 2.823, -13.948], [-0.631, 1.931, -13.949], [-3.0, -0.388, -13.945], [-1.227, 5.087, -13.943], [-2.497, 1.462, -11.612], [-4.828, -3.966, -11.127], [-2.953, 4.327, -11.126], [-4.743, -0.383, -11.127], [-1.244, 5.085, -10.055], [-1.221, 0.713, -9.881], [-3.79, 0.72, -9.879], [-2.511, 2.939, -9.878], [-2.603, -1.374, -9.816], [-4.917, 2.956, -9.813], [-5.053, -1.562, -9.808], [-1.253, 5.089, -8.555], [-1.256, 0.729, -8.491], [-3.767, 0.728, -8.492], [-2.515, 2.907, -8.492], [-2.539, -1.432, -8.45], [-5.0, 2.921, -8.449], [-5.033, -1.484, -8.445], [-1.253, -0.724, -7.992], [-5.028, 1.452, -7.986], [-2.513, 1.457, -7.978], [-1.256, 3.633, -7.986], [-3.781, -0.723, -7.935], [-3.764, 3.644, -7.936], [-5.026, -2.916, -7.936], [-5.038, 1.437, -6.43], [-1.248, -0.744, -6.438], [-2.516, 1.444, -6.429], [-1.261, 3.628, -6.43], [-3.784, -0.737, -6.409], [-3.767, 3.622, -6.412], [-5.034, -2.928, -6.411], [-2.511, -0.013, -5.915], [-3.776, 2.166, -5.909], [-2.514, 4.352, -5.907], [-6.294, 2.162, -5.907], [-5.041, -0.009, -5.906], [-1.257, 2.167, -5.912], [-3.774, -2.197, -5.9], [-5.042, -0.002, -4.367], [-2.52, -0.004, -4.368], [-3.78, 2.173, -4.366], [-1.266, 6.536, -4.367], [-1.264, 2.178, -4.369], [-3.779, -2.184, -4.367], [-2.517, 4.36, -4.37], [-5.037, -1.459, -3.856], [-1.263, 5.084, -3.853], [-3.782, 0.722, -3.856], [-5.04, 2.904, -3.855], [-1.265, 0.724, -3.854], [-2.521, 2.906, -3.854], [-2.519, -1.462, -3.853], [-5.036, -1.454, -2.313], [-1.259, 5.088, -2.313], [-3.777, 0.727, -2.313], [-5.036, 2.907, -2.313], [-1.259, 0.727, -2.313], [-2.518, 2.907, -2.313], [-2.518, -1.454, -2.313], [-3.777, -0.727, -1.799], [-5.036, 1.454, -1.799], [-2.518, 1.454, -1.799], [-3.777, 3.634, -1.799], [-5.036, -2.907, -1.799], [-1.259, 3.634, -1.799], [-1.259, -0.727, -1.799], [-3.777, -0.727, -0.257], [-5.036, 1.454, -0.257], [-2.518, 1.454, -0.257], [-3.777, 3.634, -0.257], [-5.036, -2.907, -0.257], [-1.259, 3.634, -0.257], [-1.259, -0.727, -0.257], [-2.518, 0.0, 0.257], [-3.777, 2.18, 0.257], [-1.259, 2.18, 0.257], [-2.518, 4.361, 0.257], [-3.777, -2.18, 0.257], [-5.036, 0.0, 0.257], [-1.259, 6.541, 0.257], [-2.518, 0.0, 1.799], [-3.777, 2.18, 1.799], [-1.259, 2.18, 1.799], [-2.518, 4.361, 1.799], [-3.777, -2.18, 1.799], [-5.036, 0.0, 1.799], [-1.259, 6.541, 1.799], [-1.259, 0.727, 2.313], [-2.518, 2.907, 2.313], [-5.036, -1.454, 2.313], [-1.259, 5.088, 2.313], [-2.518, -1.454, 2.313], [-3.777, 0.727, 2.313], [-5.036, 2.907, 2.313], [-1.258, 0.723, 3.852], [-2.519, 2.903, 3.857], [-5.037, -1.463, 3.854], [-1.262, 5.085, 3.855], [-2.524, -1.456, 3.855], [-3.778, 0.719, 3.854], [-5.035, 2.899, 3.854], [-5.034, -2.913, 4.364], [-1.264, -0.729, 4.362], [-5.036, 1.446, 4.365], [-1.257, 3.631, 4.363], [-3.78, 3.632, 4.372], [-3.782, -0.732, 4.37], [-2.519, 1.447, 4.363], [-1.266, -0.73, 5.904], [-5.037, -2.913, 5.902], [-3.778, 3.63, 5.909], [-3.775, -0.731, 5.905], [-5.034, 1.449, 5.906], [-1.256, 3.625, 5.905], [-2.519, 1.447, 5.904], [-5.03, -0.006, 6.421], [-3.778, -2.184, 6.412], [-3.774, 2.176, 6.422], [-2.522, -0.002, 6.426], [-0.005, -0.005, 6.424], [-1.262, 2.172, 6.422], [-2.518, 4.352, 6.419], [-3.771, -2.188, 7.945], [-5.03, -0.005, 7.961], [-3.772, 2.176, 7.966], [-0.001, -0.004, 7.965], [-2.517, -0.008, 7.972], [-2.515, 4.348, 7.959], [-1.253, 2.17, 7.966], [-1.257, 5.079, 8.455], [-2.518, -1.469, 8.472], [-5.024, -1.462, 8.467], [-5.034, 2.908, 8.465], [-3.771, 0.728, 8.484], [-1.264, 0.722, 8.49], [-2.512, 2.89, 8.49], [-1.254, 5.077, 9.964], [-2.524, -1.471, 10.0], [-5.022, -1.465, 9.997], [-5.031, 2.904, 9.993], [-3.776, 0.725, 10.044], [-1.259, 0.708, 10.047], [-2.504, 2.897, 10.05], [-5.063, 1.466, 10.503], [-1.258, -0.778, 10.5], [-1.218, 3.64, 10.502], [-3.772, -0.741, 10.543], [-5.026, -2.913, 10.539], [-3.778, 3.623, 10.543], [-2.513, 1.443, 10.606], [-5.138, 1.533, 11.869], [-1.288, -0.87, 11.865], [-1.122, 3.67, 11.869], [-3.758, -0.711, 11.93], [-3.759, 3.598, 11.931], [-5.061, -2.915, 11.928], [-2.517, 1.439, 12.119], [-4.247, 0.671, 13.178], [-0.982, 0.331, 13.174], [-2.319, 3.309, 13.175], [-3.771, -2.192, 13.652], [-2.515, 1.438, 15.977], [-5.114, -0.828, 15.991], [-5.54, 2.506, 15.992], [-3.174, 4.831, 15.99], [-3.771, -2.194, 18.527], [-1.223, 0.032, 18.516], [-1.936, 3.267, 18.518], [-4.381, 1.025, 18.521], [-2.513, 1.441, 21.046], [-3.16, 4.744, 21.048], [-5.628, 2.534, 21.049], [-5.05, -0.768, 21.05], [-3.771, -2.191, 23.568], [-1.224, 0.033, 23.581], [-1.935, 3.269, 23.58], [-4.381, 1.03, 23.58]]}, "structure_relaxed_in_r2scan": {"lattice_angstrom": [[-1.259, 6.541, 0.0], [-5.035, -4.361, 0.0], [-1.264, -3.651, 40.021]], "species": ["Sc", "Sc", "Sc", "In", "In", "Sc", "Sc", "Sc", "O", "O", "O", "O", "O", "O", "O", "C", "C", "C", "C", "C", "C", "C", "C", "C", "C", "C", "C", "C", "C", "C", "C", "C", "C", "C", "C", "C", "C", "C", "C", "C", "C", "C", "C", "C", "C", "C", "C", "C", "C", "C", "C", "C", "C", "C", "C", "C", "C", "C", "C", "C", "C", "C", "C", "C", "C", "C", "C", "C", "C", "C", "C", "C", "C", "C", "C", "C", "C", "C", "C", "C", "C", "C", "C", "C", "C", "C", "C", "C", "C", "C", "C", "C", "C", "C", "C", "C", "C", "C", "C", "C", "C", "C", "C", "C", "C", "C", "C", "C", "C", "C", "C", "C", "C", "C", "C", "C", "C", "C", "C", "C", "C", "C", "C", "C", "C", "C", "C", "C", "C", "C", "C", "C", "C", "C", "C", "C", "C", "C", "C", "C", "C", "C", "C", "C", "C", "C", "C", "C", "C", "C", "C", "C", "C", "C", "C", "O", "O", "O", "O", "O", "O", "O", "Sc", "Sc", "Sc", "In", "In", "Sc", "Sc", "Sc", "In", "Sc", "Sc", "Sc", "In", "Sc", "Sc", "Sc", "In", "Sc", "Sc", "Sc"], "cartesian_positions_angstrom": [[-3.861, 2.818, -13.963], [-0.673, 1.937, -13.965], [-3.02, -0.393, -13.974], [-1.254, 5.09, -13.983], [-2.515, 1.445, -11.601], [-4.855, -3.953, -11.124], [-2.963, 4.305, -11.132], [-4.75, -0.376, -11.132], [-1.258, 5.085, -10.046], [-1.242, 0.705, -9.883], [-3.804, 0.721, -9.884], [-2.51, 2.931, -9.883], [-2.605, -1.368, -9.825], [-4.92, 2.94, -9.818], [-5.071, -1.572, -9.817], [-1.259, 5.087, -8.545], [-1.261, 0.726, -8.492], [-3.779, 0.727, -8.493], [-2.52, 2.909, -8.492], [-2.541, -1.438, -8.46], [-5.012, 2.918, -8.455], [-5.041, -1.481, -8.454], [-1.258, -0.728, -7.989], [-5.036, 1.453, -7.986], [-2.52, 1.454, -7.981], [-1.261, 3.635, -7.988], [-3.786, -0.724, -7.945], [-3.772, 3.64, -7.942], [-5.035, -2.916, -7.943], [-5.043, 1.446, -6.43], [-1.251, -0.73, -6.432], [-2.518, 1.451, -6.433], [-1.261, 3.645, -6.432], [-3.785, -0.724, -6.416], [-3.773, 3.635, -6.413], [-5.04, -2.914, -6.415], [-2.517, -0.003, -5.917], [-3.777, 2.176, -5.914], [-2.516, 4.363, -5.907], [-6.293, 2.177, -5.907], [-5.04, 0.001, -5.905], [-1.263, 2.185, -5.916], [-3.779, -2.181, -5.904], [-5.038, 0.001, -4.364], [-2.516, -0.002, -4.373], [-3.778, 2.179, -4.369], [-1.261, 6.539, -4.366], [-1.261, 2.182, -4.372], [-3.778, -2.182, -4.366], [-2.518, 4.362, -4.367], [-5.037, -1.454, -3.854], [-1.261, 5.087, -3.851], [-3.774, 0.725, -3.856], [-5.037, 2.905, -3.854], [-1.261, 0.727, -3.856], [-2.518, 2.907, -3.856], [-2.519, -1.454, -3.854], [-5.036, -1.454, -2.313], [-1.259, 5.088, -2.313], [-3.777, 0.727, -2.313], [-5.036, 2.907, -2.313], [-1.259, 0.727, -2.313], [-2.518, 2.907, -2.313], [-2.518, -1.454, -2.313], [-3.777, -0.727, -1.799], [-5.036, 1.454, -1.799], [-2.518, 1.454, -1.799], [-3.777, 3.634, -1.799], [-5.036, -2.907, -1.799], [-1.259, 3.634, -1.799], [-1.259, -0.727, -1.799], [-3.777, -0.727, -0.257], [-5.036, 1.454, -0.257], [-2.518, 1.454, -0.257], [-3.777, 3.634, -0.257], [-5.036, -2.907, -0.257], [-1.259, 3.634, -0.257], [-1.259, -0.727, -0.257], [-2.518, 0.0, 0.257], [-3.777, 2.18, 0.257], [-1.259, 2.18, 0.257], [-2.518, 4.361, 0.257], [-3.777, -2.18, 0.257], [-5.036, 0.0, 0.257], [-1.259, 6.541, 0.257], [-2.518, 0.0, 1.799], [-3.777, 2.18, 1.799], [-1.259, 2.18, 1.799], [-2.518, 4.361, 1.799], [-3.777, -2.18, 1.799], [-5.036, 0.0, 1.799], [-1.259, 6.541, 1.799], [-1.259, 0.727, 2.313], [-2.518, 2.907, 2.313], [-5.036, -1.454, 2.313], [-1.259, 5.088, 2.313], [-2.518, -1.454, 2.313], [-3.777, 0.727, 2.313], [-5.036, 2.907, 2.313], [-1.262, 0.728, 3.855], [-2.517, 2.909, 3.854], [-5.035, -1.456, 3.854], [-1.258, 5.09, 3.857], [-2.519, -1.453, 3.852], [-3.774, 0.728, 3.855], [-5.037, 2.907, 3.854], [-5.037, -2.908, 4.368], [-1.26, -0.727, 4.37], [-5.033, 1.454, 4.37], [-1.255, 3.634, 4.368], [-3.777, 3.633, 4.368], [-3.777, -0.726, 4.368], [-2.518, 1.457, 4.37], [-1.261, -0.727, 5.912], [-5.037, -2.906, 5.908], [-3.777, 3.634, 5.908], [-3.772, -0.727, 5.908], [-5.036, 1.456, 5.91], [-1.259, 3.635, 5.91], [-2.516, 1.455, 5.912], [-5.029, 0.0, 6.418], [-3.776, -2.181, 6.422], [-3.775, 2.18, 6.426], [-2.516, 0.002, 6.429], [-0.002, 0.001, 6.42], [-1.258, 2.183, 6.426], [-2.518, 4.358, 6.425], [-3.776, -2.182, 7.957], [-5.034, -0.0, 7.961], [-3.77, 2.178, 7.973], [-0.003, 0.004, 7.962], [-2.518, 0.005, 7.975], [-2.517, 4.361, 7.966], [-1.261, 2.18, 7.97], [-1.256, 5.089, 8.468], [-2.522, -1.456, 8.473], [-5.028, -1.457, 8.473], [-5.034, 2.911, 8.472], [-3.776, 0.729, 8.493], [-1.262, 0.731, 8.495], [-2.515, 2.904, 8.492], [-1.258, 5.088, 9.988], [-2.524, -1.46, 10.006], [-5.026, -1.456, 10.007], [-5.038, 2.917, 10.006], [-3.774, 0.733, 10.052], [-1.265, 0.726, 10.054], [-2.512, 2.906, 10.052], [-5.058, 1.475, 10.516], [-1.265, -0.758, 10.513], [-1.226, 3.645, 10.514], [-3.772, -0.731, 10.543], [-5.033, -2.902, 10.547], [-3.781, 3.633, 10.545], [-2.519, 1.455, 10.608], [-5.128, 1.549, 11.881], [-1.294, -0.856, 11.876], [-1.128, 3.673, 11.879], [-3.747, -0.71, 11.934], [-3.77, 3.6, 11.936], [-5.068, -2.895, 11.939], [-2.516, 1.449, 12.116], [-4.244, 0.651, 13.184], [-0.966, 0.346, 13.186], [-2.339, 3.318, 13.177], [-3.773, -2.196, 13.654], [-2.518, 1.442, 16.036], [-5.124, -0.83, 16.015], [-5.539, 2.5, 16.026], [-3.193, 4.832, 16.017], [-3.78, -2.178, 18.512], [-1.224, 0.084, 18.513], [-1.926, 3.295, 18.526], [-4.35, 1.073, 18.516], [-2.501, 1.45, 21.037], [-3.191, 4.73, 21.038], [-5.633, 2.518, 21.037], [-5.045, -0.815, 21.038], [-3.78, -2.179, 23.562], [-1.225, 0.083, 23.561], [-1.926, 3.294, 23.55], [-4.35, 1.073, 23.558]]}}], "run_times": ["structure search with the learned potential PET-MAD (182 atoms): 801 s on 16 vCPUs (AMD EPYC).", "r²SCAN relaxation in our DFT code (182 atoms): 338 s on 16 vCPUs (Intel Xeon).", "r²SCAN single point in our DFT code (182 atoms): 1,925 s on 16 vCPUs (Intel Xeon)."]}